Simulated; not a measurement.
{"material": "amorphous As₂₃Ag₂₁Ge₉Se₄₇", "family": "selector and phase-change alloys", "design": {"base": "Se", "second": "As", "second_percent": 23, "third": "Ge", "third_percent": 9, "fourth": "Ag", "fourth_percent": 21}, "nominal_atomic_percent": {"Ag": 21.0, "As": 23.0, "Ge": 9.0, "Se": 47.0}, "method": "One cell of this glass, which learned potentials quenched from the melt and DFT then relaxed. One cell's values scatter about the glass's. The melts were cooled under a load, which was chosen to bring six trial glasses near their measured densities. So fast a quench leaves more disorder than a real glass has, and the composition may really crystallise or unmix. VASP then calculated the cells in r²SCAN+rVV10 at one k-point, without spin. A cell counts as relaxed if no force is over 0.15 eV/Å. A learned potential proposes how the ions follow a strain or a field, and directions in which it slides are pinned. That can leave one cell's modulus a fifth too high. The moduli are Voigt's averages, an upper bound. Neighbours are counted within 0.4 Å of the sum of their covalent radii but not across four-membered rings, and their means are over the atoms. The mean bond length averages each kind of bond's median. The formation energy is from the elements' crystals and molecules, whose runs had their own cutoff and k-meshes, with no correction. The electrons' responses are plain r²SCAN's. The spectrum is of independent electrons on a finer mesh, with the empty bands raised by HSE06's shift. Tauc's line is fitted where α is 100,000 to 400,000 per cm. The index is at 1550 nm, from that spectrum alone. The index leaves out the defects' absorption, below the Tauc gap or under 0.25 eV in r²SCAN. A nearly gapless cell's index can be a fifth from the others'.", "check_against_measurements": {"summary": "Against measurements on chalcogenide films and glasses, this method's mean error, and its root-mean-square error in a change, were: density 3% low and 4% (32 cases, and 1 with no value); Young's modulus 14% low and 20% (32 cases); index 7% high and 11% (18 cases); dielectric constant κ 4% high and 24% (8 cases, and 2 with no value); Tauc gap 22% low and 29% (27 cases). Over amorphous materials of all sorts, they were 1% high and 2% for 50 bond lengths, and 1% high and 13% for 53 coordination numbers. Between like materials the Tauc gap did no better than predicting no change. There were too few cases to judge dielectric constant κ. No formation energy or thermal conductivity was compared.", "properties": {"density": {"bar": "met", "least_change_taken_as_resolved": "10%"}, "Young's modulus": {"bar": "missed, with an error in a change of 20%, against a bar of 13% and 44% for predicting no change", "least_change_taken_as_resolved": "22%"}, "refractive index": {"bar": "missed, with an error in a change of 11%, against a bar of 3.5% and 22% for predicting no change", "least_change_taken_as_resolved": "13%"}, "mean bond length": {"bar": "missed, with an error in a change of 2.7% among films, against a bar of 2% and 22% for predicting no change", "least_change_taken_as_resolved": "4%"}, "mean coordination number": {"bar": "missed, with an error in a change of 13% (15% among films), against a bar of 10% and 69% for predicting no change", "least_change_taken_as_resolved": "17%"}}, "failed": {"Tauc gap, between like materials": "an error in a change of 29%, against a bar of 9% and 24% for predicting no change"}}, "atoms_in_the_cell": {"Ag": 21, "As": 23, "Ge": 9, "Se": 47}, "density_g_per_cm3": 5.546, "youngs_modulus_gpa": 27.089, "mean_coordination": 3.56, "mean_bond_length_angstrom": 2.576, "formation_energy_ev_per_atom": -0.077, "refractive_index": 3.313, "tauc_gap_ev": 0.95, "bulk_modulus_gpa": 27.214, "shear_modulus_gpa": 10.152, "electronic_dielectric_constant": 10.12, "hse06_gap_between_levels_at_gamma_ev": 1.157, "failures": [], "structure_from_the_learned_potential": {"cubic_cell_side_angstrom": 13.389, "positions_angstrom": {"Ag": [[1.314, 2.866, 9.286], [8.348, 8.273, 11.084], [6.336, 1.287, 10.663], [0.233, 1.31, 7.009], [9.225, 11.032, 11.627], [9.108, 12.425, 5.535], [5.607, 0.678, 1.896], [0.463, 6.579, 3.888], [9.446, 0.622, 0.095], [11.339, 0.102, 9.26], [2.698, 9.365, 13.315], [9.528, 8.329, 6.299], [1.417, 1.339, 11.792], [3.072, 3.932, 12.408], [5.641, 2.858, 6.717], [8.281, 1.458, 4.24], [3.632, 11.929, 0.924], [6.274, 8.101, 1.584], [0.346, 8.515, 1.696], [11.022, 6.373, 4.537], [5.372, 8.293, 11.409]], "As": [[6.823, 10.473, 2.188], [6.732, 5.117, 12.263], [9.251, 5.285, 7.719], [11.82, 0.902, 3.335], [12.444, 4.046, 1.503], [6.003, 11.234, 9.014], [5.118, 5.346, 6.131], [11.893, 3.315, 3.797], [0.492, 10.79, 8.047], [9.34, 10.304, 8.163], [12.524, 10.834, 11.366], [4.262, 7.963, 3.186], [13.234, 6.054, 10.24], [11.373, 4.043, 8.073], [2.511, 7.933, 10.82], [7.144, 11.201, 13.172], [3.178, 9.843, 4.372], [5.098, 4.042, 2.431], [2.71, 12.183, 10.463], [5.529, 13.343, 6.398], [9.075, 4.382, 12.974], [12.987, 11.07, 4.599], [3.193, 6.609, 8.772]], "Ge": [[13.373, 9.203, 6.222], [10.28, 9.31, 1.031], [10.998, 3.71, 10.471], [7.133, 5.851, 4.86], [2.414, 3.036, 5.036], [1.62, 1.667, 1.737], [8.972, 11.096, 3.417], [6.388, 5.428, 9.848], [5.133, 7.96, 6.741]], "Se": [[7.677, 0.949, 6.671], [3.014, 2.221, 7.139], [2.811, 10.378, 8.772], [10.488, 9.221, 9.93], [2.715, 7.314, 1.485], [7.068, 5.459, 2.529], [6.888, 0.156, 13.12], [1.341, 10.638, 2.942], [9.11, 4.62, 5.404], [6.174, 10.973, 6.597], [8.173, 12.185, 9.426], [6.565, 7.672, 9.093], [7.559, 3.775, 8.612], [13.064, 3.315, 11.496], [1.369, 11.413, 12.435], [8.544, 7.9, 0.245], [11.06, 1.823, 7.314], [5.649, 3.075, 12.52], [11.26, 12.838, 11.738], [3.609, 5.172, 4.262], [4.935, 0.055, 8.834], [12.98, 0.605, 1.222], [9.84, 1.875, 2.342], [2.25, 0.961, 3.89], [4.968, 6.458, 13.241], [0.949, 0.113, 9.552], [12.159, 8.937, 13.003], [1.459, 6.07, 12.014], [5.004, 10.716, 12.245], [5.114, 11.772, 3.166], [11.849, 7.492, 6.81], [4.152, 4.646, 9.719], [10.231, 5.794, 11.438], [10.144, 11.68, 1.363], [0.299, 4.112, 5.265], [11.969, 6.33, 2.066], [1.927, 7.984, 5.534], [1.515, 4.042, 1.585], [0.337, 8.425, 9.934], [5.751, 2.331, 3.856], [7.224, 8.203, 5.239], [9.227, 2.422, 11.508], [3.252, 1.094, 0.177], [10.276, 8.982, 3.41], [1.17, 5.414, 8.312], [11.001, 11.679, 7.182], [1.054, 12.262, 6.152]]}}, "structure_relaxed_by_dft": {"cubic_cell_side_angstrom": 13.574, "positions_angstrom": {"Ag": [[1.738, 2.745, 9.011], [8.469, 8.432, 11.21], [6.73, 1.064, 11.01], [13.532, 1.351, 6.846], [9.36, 11.096, 11.805], [8.742, 12.421, 5.648], [5.404, 0.515, 2.023], [0.441, 6.268, 4.358], [9.723, 0.757, 0.12], [11.317, 13.482, 9.432], [3.079, 9.606, 13.211], [9.752, 8.653, 6.39], [1.257, 1.765, 11.755], [3.177, 3.926, 12.324], [5.591, 2.942, 6.255], [8.365, 1.414, 4.406], [3.696, 12.211, 0.708], [6.594, 7.978, 1.556], [0.378, 8.234, 2.183], [11.177, 6.574, 4.767], [5.552, 8.611, 11.815]], "As": [[6.877, 10.456, 2.081], [6.802, 5.105, 12.291], [9.534, 5.394, 7.959], [11.986, 0.801, 3.357], [12.542, 3.996, 1.812], [6.015, 11.52, 9.188], [5.265, 5.492, 6.173], [12.108, 3.156, 4.112], [0.34, 11.074, 8.198], [9.366, 10.422, 8.397], [12.735, 10.809, 11.593], [4.334, 8.163, 3.089], [13.488, 6.052, 10.534], [11.551, 3.895, 8.234], [2.63, 7.94, 10.879], [7.325, 11.446, 13.385], [3.034, 9.691, 4.724], [5.333, 4.423, 2.354], [2.593, 12.57, 10.571], [5.281, 0.316, 6.661], [9.148, 4.532, 13.021], [13.065, 11.062, 4.717], [3.222, 6.553, 8.775]], "Ge": [[13.483, 9.315, 6.487], [10.533, 9.545, 1.054], [11.184, 3.742, 10.662], [7.332, 6.047, 5.047], [2.736, 2.917, 4.549], [1.532, 1.594, 1.638], [8.937, 11.232, 3.413], [6.486, 5.582, 9.891], [5.549, 8.674, 6.898]], "Se": [[7.605, 1.067, 6.785], [3.185, 1.94, 6.851], [2.673, 10.791, 8.868], [10.657, 9.332, 10.062], [2.818, 7.669, 1.351], [7.415, 5.641, 2.677], [7.078, 0.216, 13.558], [1.284, 10.493, 3.193], [9.336, 4.833, 5.588], [6.292, 11.109, 6.791], [8.205, 12.394, 9.67], [6.593, 7.911, 9.39], [7.649, 4.026, 8.55], [13.076, 3.595, 12.034], [1.399, 11.562, 12.509], [8.873, 8.114, 0.152], [11.0, 1.678, 7.581], [5.717, 3.074, 12.581], [11.396, 12.805, 11.892], [3.959, 5.794, 4.158], [5.047, 0.228, 9.102], [12.993, 0.685, 1.124], [9.955, 1.809, 2.528], [2.162, 0.664, 3.692], [5.211, 6.567, 13.328], [0.83, 0.351, 9.633], [12.575, 9.145, 13.455], [1.638, 6.126, 12.199], [5.203, 11.126, 12.271], [5.005, 11.667, 2.961], [11.952, 7.621, 7.068], [4.286, 4.62, 9.705], [10.302, 5.894, 11.43], [10.269, 11.895, 1.457], [0.491, 3.728, 5.464], [12.201, 6.325, 2.38], [1.788, 7.942, 5.871], [1.412, 4.004, 1.728], [0.471, 8.431, 10.016], [5.921, 2.502, 3.531], [7.466, 8.43, 5.307], [9.355, 2.459, 11.648], [3.087, 1.17, 13.506], [10.328, 9.11, 3.42], [1.192, 5.278, 8.554], [10.872, 11.791, 7.174], [0.855, 12.46, 6.242]]}}, "run_times": ["melt and quench on the learned potential PET-MAD-S 1.6 (with VASP's single points, to correct its pressure), 6 runs (100 atoms): 5,375 to 5,990 s each on 4 vCPUs (AMD EPYC).", "r²SCAN+rVV10 relaxation in VASP, 6 runs (100 atoms): 526 to 3,872 s each on 16 vCPUs (AMD EPYC, Intel Xeon).", "r²SCAN response to a field in VASP, 2 runs (100 atoms): 3,177 to 3,743 s each on 16 vCPUs (Intel Xeon).", "r²SCAN+rVV10 force constants in VASP, 2 runs (100 atoms): 864 to 915 s each on 16 vCPUs (AMD EPYC).", "r²SCAN+rVV10 elastic constants in VASP, 6 runs (100 atoms): 845 to 2,249 s each on 16 vCPUs (AMD EPYC, Intel Xeon).", "HSE06 levels in VASP, 4 runs (100 atoms): 163 to 311 s each on 16 vCPUs (AMD EPYC, Intel Xeon).", "r²SCAN optical spectrum in VASP, 4 runs (100 atoms): 635 to 1,303 s each on 16 vCPUs (AMD EPYC).", "r²SCAN response to a field in VASP, with no result, 2 runs: 135 to 150 s each on 16 vCPUs (AMD EPYC, Intel Xeon)."]}